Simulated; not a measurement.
{"series": "A free film of tetragonal (P4₂/nmc) ZrO2 with (001) faces, 6 layers of cations thick, at its crystal's own lattice, with n × (HF taken up) on each face of the cell", "what_changes": "the number n", "about": "These values are gathered from the members' own records, and the series may have further members that aren't given here. A pair of members is compared in the methods that have both. The methods disagree on it if two put it in opposite orders, each by more than any stated margin, and it's otherwise too close to tell if one is within that margin. Signs are counted likewise. A percentage is null where the mean size is within the margin. Agreement between methods doesn't show that they're right.", "quantities": [{"quantity": "the film's energy over the compound's usual crystal, against free HF at 0 K, in meV per cation", "methods_and_checks": ["Single points, in VASP unless another code is named, on r²SCAN+rVV10 structures that the learned potential PET-MAD searched, at 0 K with static nuclei. One-shot HSE06 is HSE06's energy and levels on r²SCAN+rVV10's orbitals, without self-consistency. It hasn't been checked against measurements. A search with twice the effort, from another seed, found a lower form, by over 0.02 J/m², in 3 of 34 films with an ending or moved ions that keep their phase. The largest gain was 0.09 J/m², or 8% of their mean surface energy. The records give the forms so found, but a film with no such start may have missed as much."], "members": [{"member": "n = 1", "note": "It has left its phase, as it was cut. The bare film that its change counts from is only metastable, 0.03 J/m² over one that has left the phase, in r²SCAN+rVV10.", "r²SCAN+rVV10": 91.7, "r²SCAN": 53.2, "PBEsol": 46.2, "LDA": 26.0, "one-shot HSE06": 47.2, "HSE06": 46.7}, {"member": "n = 2", "note": "A film that we count as having left this phase is 0.45 J/m² lower in r²SCAN+rVV10. Any faces with which it leaves its phase are passed over, so its faces needn't be those that it has at other thicknesses. The bare film that its change counts from is only metastable, 0.03 J/m² over one that has left the phase, in r²SCAN+rVV10.", "r²SCAN+rVV10": -83.5, "r²SCAN": -86.8, "PBEsol": -65.0, "LDA": -170.8, "one-shot HSE06": -25.8, "HSE06": -28.7}], "agreement": {"margin": 3.0, "all methods": {"on_each_member's_sign": {"agree": 2, "disagree": 0}, "on_each_pair's_order": {"agree": 1, "disagree": 0}}, "r²SCAN against r²SCAN+rVV10": {"on_each_member's_sign": {"agree": 2, "disagree": 0}, "on_each_pair's_order": {"agree": 1, "disagree": 0}, "mean_difference": -20.9, "mean_absolute_difference_as_percent_of_the_mean_size": 23.9, "mean_absolute_difference_in_changes_between_members_as_percent_of_their_mean_size": 20.1}, "PBEsol against r²SCAN+rVV10": {"on_each_member's_sign": {"agree": 2, "disagree": 0}, "on_each_pair's_order": {"agree": 1, "disagree": 0}, "mean_difference": -13.5, "mean_absolute_difference_as_percent_of_the_mean_size": 36.5, "mean_absolute_difference_in_changes_between_members_as_percent_of_their_mean_size": 36.5}, "LDA against r²SCAN+rVV10": {"on_each_member's_sign": {"agree": 2, "disagree": 0}, "on_each_pair's_order": {"agree": 1, "disagree": 0}, "mean_difference": -76.5, "mean_absolute_difference_as_percent_of_the_mean_size": 87.3, "mean_absolute_difference_in_changes_between_members_as_percent_of_their_mean_size": 12.3}, "one-shot HSE06 against r²SCAN+rVV10": {"on_each_member's_sign": {"agree": 2, "disagree": 0}, "on_each_pair's_order": {"agree": 1, "disagree": 0}, "mean_difference": 6.6, "mean_absolute_difference_as_percent_of_the_mean_size": 58.3, "mean_absolute_difference_in_changes_between_members_as_percent_of_their_mean_size": 58.3}, "HSE06 against r²SCAN+rVV10": {"on_each_member's_sign": {"agree": 2, "disagree": 0}, "on_each_pair's_order": {"agree": 1, "disagree": 0}, "mean_difference": 4.9, "mean_absolute_difference_as_percent_of_the_mean_size": 57.0, "mean_absolute_difference_in_changes_between_members_as_percent_of_their_mean_size": 57.0}}}, {"quantity": "the film's gap, in eV", "methods_and_checks": ["Single points, in VASP unless another code is named, on r²SCAN+rVV10 structures that the learned potential PET-MAD searched, at 0 K with static nuclei. One-shot HSE06 is HSE06's energy and levels on r²SCAN+rVV10's orbitals, without self-consistency. The crystals' ionisation energies in HSE06, one-shot or self-consistent, against 9 from photoemission on oxides and GaN: 7% off on average (our mark is 10%), and 3 are too large in size; the changes between them are 71% off (mark 50%), and 24 of 27 go the right way. This missed our marks. A search with twice the effort, from another seed, found a lower form, by over 0.02 J/m², in 3 of 34 films with an ending or moved ions that keep their phase. The largest gain was 0.09 J/m², or 8% of their mean surface energy. The records give the forms so found, but a film with no such start may have missed as much. With hydrogen on the faces, the levels depend on which of several nearly tied arrangements is lowest. In 33 of our first 94 watered films with several forms, those within 0.1 eV of each other differed by over 0.5 eV in the vacuum's step, and by up to 1.9 eV, or 30% of an ionisation energy. One-shot gaps are wider than self-consistent ones by 10% in TiO2, 32% in CeO2, and within 5% of them in our other compounds that had both."], "members": [{"member": "n = 1", "note": "It has left its phase, as it was cut. The bare film that its change counts from is only metastable, 0.03 J/m² over one that has left the phase, in r²SCAN+rVV10.", "r²SCAN+rVV10": 4.55, "one-shot HSE06": 5.76, "HSE06": 5.67}, {"member": "n = 2", "note": "A film that we count as having left this phase is 0.45 J/m² lower in r²SCAN+rVV10. Any faces with which it leaves its phase are passed over, so its faces needn't be those that it has at other thicknesses. The bare film that its change counts from is only metastable, 0.03 J/m² over one that has left the phase, in r²SCAN+rVV10.", "r²SCAN+rVV10": 4.39, "one-shot HSE06": 5.7, "HSE06": 5.55}], "agreement": {"margin": 0.05, "all methods": {"on_each_member's_sign": {"agree": 2, "disagree": 0}, "on_each_pair's_order": {"agree": 1, "disagree": 0}}, "one-shot HSE06 against r²SCAN+rVV10": {"on_each_member's_sign": {"agree": 2, "disagree": 0}, "on_each_pair's_order": {"agree": 1, "disagree": 0}, "mean_difference": 1.26, "mean_absolute_difference_as_percent_of_the_mean_size": 28.2, "mean_absolute_difference_in_changes_between_members_as_percent_of_their_mean_size": 62.5}, "HSE06 against r²SCAN+rVV10": {"on_each_member's_sign": {"agree": 2, "disagree": 0}, "on_each_pair's_order": {"agree": 1, "disagree": 0}, "mean_difference": 1.14, "mean_absolute_difference_as_percent_of_the_mean_size": 25.5, "mean_absolute_difference_in_changes_between_members_as_percent_of_their_mean_size": 25.0}}}, {"quantity": "the energy of the change from the bare film, against free HF at 0 K, in eV for each (HF taken up)", "methods_and_checks": ["Single points, in VASP unless another code is named, on r²SCAN+rVV10 structures that the learned potential PET-MAD searched, at 0 K with static nuclei. One-shot HSE06 is HSE06's energy and levels on r²SCAN+rVV10's orbitals, without self-consistency. It hasn't been checked against measurements. A search with twice the effort, from another seed, found a lower form, by over 0.02 J/m², in 3 of 34 films with an ending or moved ions that keep their phase. The largest gain was 0.09 J/m², or 8% of their mean surface energy. The records give the forms so found, but a film with no such start may have missed as much."], "members": [{"member": "n = 1", "note": "It has left its phase, as it was cut. The bare film that its change counts from is only metastable, 0.03 J/m² over one that has left the phase, in r²SCAN+rVV10.", "r²SCAN+rVV10": -2.475, "r²SCAN": -2.393, "PBEsol": -2.379, "LDA": -2.856, "one-shot HSE06": -2.344, "HSE06": -2.346}, {"member": "n = 2", "note": "A film that we count as having left this phase is 0.45 J/m² lower in r²SCAN+rVV10. Any faces with which it leaves its phase are passed over, so its faces needn't be those that it has at other thicknesses. The bare film that its change counts from is only metastable, 0.03 J/m² over one that has left the phase, in r²SCAN+rVV10.", "r²SCAN+rVV10": -1.763, "r²SCAN": -1.617, "PBEsol": -1.523, "LDA": -2.019, "one-shot HSE06": -1.391, "HSE06": -1.399}], "agreement": {"margin": 0.03, "all methods": {"on_each_member's_sign": {"agree": 2, "disagree": 0}, "on_each_pair's_order": {"agree": 1, "disagree": 0}}, "r²SCAN against r²SCAN+rVV10": {"on_each_member's_sign": {"agree": 2, "disagree": 0}, "on_each_pair's_order": {"agree": 1, "disagree": 0}, "mean_difference": 0.114, "mean_absolute_difference_as_percent_of_the_mean_size": 5.4, "mean_absolute_difference_in_changes_between_members_as_percent_of_their_mean_size": 9.0}, "PBEsol against r²SCAN+rVV10": {"on_each_member's_sign": {"agree": 2, "disagree": 0}, "on_each_pair's_order": {"agree": 1, "disagree": 0}, "mean_difference": 0.168, "mean_absolute_difference_as_percent_of_the_mean_size": 7.9, "mean_absolute_difference_in_changes_between_members_as_percent_of_their_mean_size": 20.2}, "LDA against r²SCAN+rVV10": {"on_each_member's_sign": {"agree": 2, "disagree": 0}, "on_each_pair's_order": {"agree": 1, "disagree": 0}, "mean_difference": -0.319, "mean_absolute_difference_as_percent_of_the_mean_size": 15.0, "mean_absolute_difference_in_changes_between_members_as_percent_of_their_mean_size": 17.6}, "one-shot HSE06 against r²SCAN+rVV10": {"on_each_member's_sign": {"agree": 2, "disagree": 0}, "on_each_pair's_order": {"agree": 1, "disagree": 0}, "mean_difference": 0.252, "mean_absolute_difference_as_percent_of_the_mean_size": 11.9, "mean_absolute_difference_in_changes_between_members_as_percent_of_their_mean_size": 33.8}, "HSE06 against r²SCAN+rVV10": {"on_each_member's_sign": {"agree": 2, "disagree": 0}, "on_each_pair's_order": {"agree": 1, "disagree": 0}, "mean_difference": 0.246, "mean_absolute_difference_as_percent_of_the_mean_size": 11.6, "mean_absolute_difference_in_changes_between_members_as_percent_of_their_mean_size": 33.0}}}]}